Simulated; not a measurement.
{"formula": "Zr2Pt2Al", "space_group": "P4/mbm", "property": "orbital make-up of the electronic states", "method": {"name": "r²SCAN, with Löwdin's projections of the states", "program": "our DFT code", "known_error": "In our tests on 61 crystals, our DFT code and VASP agreed within 0.05 eV on a centre and 1 point on a share nine times in ten, but another choice of orbitals often changes a share by 10 to 60% of itself, and typically moves a centre by 0.1 eV, or by 0.3 for an early metal's d and 0.7 for a metal's p."}, "notes": ["Our DFT code projects the states on free atoms' orbitals, made orthogonal by Löwdin's method, and our own script averages over energy, so counts and shares are approximate.", "A shell's centre is the mean energy of the middle 80% of its filled states, over all its element's atoms, and its marks are the means around their 10% and 90% points. Its count includes its share of the bonds, so a formally empty shell has one too.", "Energies are from the Fermi level, and states are counted down to −12 eV, or −17 for Zr 4d and Al 3p. A shell may have gaps between its marks, so its centre is a mean and needn't be a level. Weight in a distant band can pull a mark far out, and the centre too.", "Densities of states are of both spins, and are converged to about 5%, except beside narrow peaks and in dips. Those at the Fermi level are averaged over about 0.1 eV, so beside a steep edge they take in its tail.", "The rest of the states lies in shells that aren't named, such as most elements' outer s, or in no orbital, as between the atoms. Most metals' empty p shells aren't projected on, so their neighbours' counts and shares take in part of that weight.", "These states are calculated without spin–orbit coupling, which would split Pt 5d."], "values": {"filled_shells": {"Zr 4d": {"electrons_per_atom": 3.0, "centre_eV": -2.86, "lower_mark_eV": -5.7, "upper_mark_eV": -0.3}, "Pt 5d": {"electrons_per_atom": 8.9, "centre_eV": -4.08, "lower_mark_eV": -5.5, "upper_mark_eV": -2.4}, "Al 3p": {"electrons_per_atom": 2.4, "centre_eV": -2.85, "lower_mark_eV": -5.9, "upper_mark_eV": -0.5}}, "states_at_the_fermi_level_per_eV_per_atom": 0.54, "mean_states_per_eV_per_atom_in_ranges_from_the_fermi_level": {"−1.5 to 0 eV": 0.61, "−0.3 to 0 eV": 0.65, "0 to 0.3 eV": 0.42, "0 to 1.5 eV": 0.57}, "shares_at_the_fermi_level_percent": {"Zr 4d": 54, "Pt 5d": 14, "Al 3p": 13, "the rest": 19}, "states_at_the_fermi_level_per_eV_per_atom_of_its_element": {"Zr 4d": 0.73, "Pt 5d": 0.18, "Al 3p": 0.36}}, "structure": {"cell": {"a": 7.363, "c": 3.461}, "sites": [["Zr", "4g", 0.171, 0.671, 0], ["Pt", "4h", 0.3671, 0.8671, 0.5], ["Al", "2b", 0, 0, 0.5]], "relaxed_in": "r²SCAN", "starting_structure": "a calculated one from the Alexandria database"}, "ground_state": {"method": "r²SCAN", "program": "our DFT code", "energy_above_hull_meV_per_atom": 125, "magnetic_order": "none"}, "notes_on_the_results": {"notes": ["Within 1.5 eV of the Fermi level the density of states, per eV and atom and averaged over about 0.1 eV, is highest (0.92) at the upper end of that range. Within 1.5 eV of the Fermi level it is lowest (0.34) at the lower end of that range."]}, "run_times": {"this_property": ["Our DFT code, r²SCAN single point with density of states (10 atoms, 250 k-points, 1,539-point k-mesh for the density of states): 8 s on 16 vCPUs (AMD EPYC)."]}}